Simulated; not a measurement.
{"formula": "Ca5CuAg4", "space_group": "P4/mmm", "property": "orbital make-up of the electronic states", "method": {"name": "r²SCAN, with Löwdin's projections of the states", "program": "our DFT code", "known_error": "In our tests on 61 crystals, our DFT code and VASP agreed within 0.05 eV on a centre and 1 point on a share nine times in ten, but another choice of orbitals often changes a share by 10 to 60% of itself, and typically moves a centre by 0.1 eV, or by 0.3 for an early metal's d and 0.7 for a metal's p."}, "notes": ["Our DFT code projects the states on free atoms' orbitals, made orthogonal by Löwdin's method, and our own script averages over energy, so counts and shares are approximate.", "A shell's centre is the mean energy of the middle 80% of its filled states, over all its element's atoms, and its marks are the means around their 10% and 90% points. Its count includes its share of the bonds, so a formally empty shell has one too.", "Energies are from the Fermi level, and states are counted down to −12 eV. A shell may have gaps between its marks, so its centre is a mean and needn't be a level. Weight in a distant band can pull a mark far out, and the centre too.", "Densities of states are of both spins, and are converged to about 5%, except beside narrow peaks and in dips. Those at the Fermi level are averaged over about 0.1 eV, so beside a steep edge they take in its tail.", "The empty d shell of Ca is projected on for the shares, and not for the counts.", "The d shell of Ca is wide enough to take in part of the neighbours' states, so its weight at the Fermi level can be too high."], "caution": "Some of these results are doubtful; see the notes after them.", "structure": {"cell": {"a": 3.659, "c": 18.231}, "sites": [["Ca", "1a", 0, 0, 0], ["Ca", "2g", 0, 0, 0.2028], ["Ca", "2g", 0, 0, 0.4062], ["Cu", "1d", 0.5, 0.5, 0.5], ["Ag", "2h", 0.5, 0.5, 0.1016], ["Ag", "2h", 0.5, 0.5, 0.3046]], "relaxed_in": "r²SCAN", "starting_structure": "a calculated one from the Alexandria database"}, "values": {"filled_shells": {"Cu 3d": {"electrons_per_atom": 9.9, "centre_eV": -2.79, "lower_mark_eV": -3.1, "upper_mark_eV": -2.5}, "Ag 4d": {"electrons_per_atom": 9.9, "centre_eV": -5.07, "lower_mark_eV": -5.3, "upper_mark_eV": -4.7}}, "states_at_the_fermi_level_per_eV_per_atom": 0.78, "mean_states_per_eV_per_atom_in_ranges_from_the_fermi_level": {"−1.5 to 0 eV": 0.35, "−0.3 to 0 eV": 0.64, "0 to 0.3 eV": 0.77, "0 to 1.5 eV": 0.61}, "shares_at_the_fermi_level_percent": {"Ca 3d": 55, "Ag 4d": 2, "Cu 3d": 1, "the rest": 43}, "states_at_the_fermi_level_per_eV_per_atom_of_its_element": {"Ca 3d": 0.86, "Cu 3d": 0.06, "Ag 4d": 0.031}}, "ground_state": {"method": "r²SCAN", "program": "our DFT code", "energy_above_hull_meV_per_atom": 50, "magnetic_order": "none"}, "notes_on_the_results": {"notes": ["Within 1.5 eV of the Fermi level the density of states, per eV and atom and averaged over about 0.1 eV, is highest (0.78) at the Fermi level. Within 1.5 eV of the Fermi level it is lowest (0.22) at −1.20 eV.", "The rest of the states lies in shells that aren't named, such as most elements' outer s, or in no orbital, as between the atoms. At the Fermi level it is so large that the named shells are a poor description. Most metals' empty p shells aren't projected on, so their neighbours' counts and shares take in part of that weight."]}, "run_times": {"this_property": ["Our DFT code, r²SCAN single point with density of states, 2 runs (10 atoms, 300 k-points, 1,296-point k-mesh for the density of states): 20 to 22 s each on 16 vCPUs (AMD EPYC).", "Of these, the runs added for the analysis of the shells (methods run: r²SCAN) used 5.9 vCPU-minutes.", "Of these, the runs added for the analysis of the Fermi level (methods run: r²SCAN) used 5.3 vCPU-minutes.", "A calculation may also rest on runs that weren't added for it."]}}